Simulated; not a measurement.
{"property": "migration barrier, by several methods", "host": "HfO2", "host_structure": "monoclinic", "defect": "interstitial Fe", "charge": 0, "unpaired_electrons": 2, "definition": "The highest point of the lowest path that was found on which the guest can travel without end in at least one direction, counted from the defect's lowest form (a form is a relaxed local minimum), at a fixed charge and spin. As for diffusion in equilibrium, the path needn't pass through that form, though a guest that starts there has to get out of it first. The guest may take a host atom's site while that atom stays beside it (within 3.3 Å for the lowest form, unless the path has a lower one, and about 4.7 Å on the way, or 0.3 Å more in the larger cell). It leaves out the energy to form the defect, and any trapping at others. That path is r²SCAN's, for travel within the (1 0 0) plane. A rough first look in r²SCAN tried the charges +3, +2, +1 and 0. This one was taken as the lowest of those over part of the gap. It needn't be the stable one at a given Fermi level.", "in_every_method": "The structures are r²SCAN's, in fixed supercells on the host's r²SCAN lattice, and the other methods' values are at those. A method shares the doubts of those that it builds on. There is no zero-point, thermal or spin–orbit term, and the two functionals have no added dispersion term. The number of unpaired electrons is held.", "check_against_measurements": "The only measured barriers of interstitials in oxides were of H, Li and He in TiO₂, SnO₂ and In₂O₃. The methods agreed far better with each other than with those. The search can miss a lower form or path, which no later method would mend, and a measured barrier can include trapping or be along a harder direction.", "methods": [{"method": "r²SCAN", "program": "dft", "how": "Plane-wave PAW DFT, on the host's r²SCAN lattice, with the supercell fixed and all atoms free. Forms were relaxed from many starts and joined by climbing-image elastic bands, in r²SCAN at 420 eV, in 96 sites with one mean-value k-point. The search then went on from its low forms and hops in 240 sites with the Γ point. In all it took 117 relaxations and 69 bands in r²SCAN. r²SCAN's barrier is from single points on the deciding structures, at 520 eV with one mean-value k-point. Those runs were made earlier, and aren't among the times below.", "known_error": "It missed 5 measured barriers in oxides by 0.42 eV on average (at worst 1.16 too low).", "barrier_eV": 2.36}, {"method": "HSE06", "program": "dft", "how": "r²SCAN's value, plus the change from r²SCAN to HSE06 in self-consistent single points, in 96 sites at 520 eV with one mean-value k-point.", "known_error": "It missed 5 measured barriers in oxides by 0.44 eV on average (at worst 1.17 too low).", "barrier_eV": 2.48}, {"method": "RPA+ on r²SCAN's orbitals", "program": "dft", "how": "r²SCAN's value, plus the change from r²SCAN to exact exchange with random-phase correlation and a local short-range correction, evaluated once on r²SCAN's orbitals. That is for the whole cell of 96 sites at 500 eV, without the cores' correlation, at the one k-point (½, ½, 0).", "known_error": "It missed 5 measured barriers in oxides by 0.47 eV on average (at worst 1.16 too low). Another k-point moved its change by up to 0.24 eV in a test with a small gap, and by 0.03 or less in four others.", "barrier_eV": 2.59, "each_run_with_its_scf": ["49.0 minutes on 60 vCPUs, with 57 GiB", "95.8 minutes on 60 vCPUs, with 57 GiB"]}, {"method": "RPA+ on HSE06's orbitals", "program": "dft", "how": "HSE06's value, plus the change from HSE06 to exact exchange with random-phase correlation and a local short-range correction, evaluated once on HSE06's orbitals. That is for the whole cell of 96 sites at 500 eV, without the cores' correlation, at the one k-point (½, ½, 0).", "known_error": "It missed 5 measured barriers in oxides by 0.47 eV on average (at worst 1.16 too low). Other k-points moved its change by up to 0.05 eV in five hops in Si and Ge.", "barrier_eV": 2.49, "each_run_with_its_scf": ["140.3 minutes on 60 vCPUs, with 77 GiB", "120.7 minutes on 60 vCPUs, with 77 GiB"]}, {"method": "CCSD(T) embedded in RPA+", "program": "dft", "how": "The value in RPA+ on HSE06's orbitals, plus the change when coupled cluster with singles, doubles and perturbative triples replaces it for 48 electrons on and around 1 Fe and 4 O, in the same cell and at the same k-point. It keeps about 8 to 11 virtual natural orbitals for each occupied one, with an MP2 correction for more. The rest of the crystal stays in RPA+.", "known_error": "It missed 5 measured barriers in oxides by 0.46 eV on average (at worst 1.13 too low). A larger region or more virtual orbitals moved it by up to 0.03 eV in five simple closed-shell hops.", "doubts": ["Some of these results are doubtful; see the notes after them."], "barrier_eV": 2.48, "each_run_with_its_scf_and_rpa": ["299.9 minutes on 60 vCPUs, with 77 GiB", "294.9 minutes on 60 vCPUs, with 77 GiB"], "notes_on_the_results": {"doubts": ["The program warned of embedding_open_shell_cut and embedding_orbital_count_uncertain, as given below."]}}], "warnings_in_those_runs": {"correlation_precision": "With these settings, the correlated method runs partly below double precision.", "embedding_orbital_count_uncertain": "The ccsd_t region doesn't have a well-defined number of occupied orbitals, so its energy can jump between runs.", "embedding_open_shell_cut": "Energy differences, such as spin gaps, can be wrong by several tenths of an eV."}, "structures": {"about": "r²SCAN's places in the smaller cell, in Å, of the atoms near the change, at the minimum and then at the saddle, where like atoms are paired by nearness. The saddle needn't lie beside the minimum, so the arrows needn't show a single hop, and an atom's periodic image may be nearer to the guest than the place that is shown. A star marks CCSD(T)'s region.", "unit_cell_ang": [[5.114, 0.0, 0.0], [0.0, 5.182, 0.0], [-0.871, 0.0, 5.223]], "supercell_ang": [[-1.741, 0.0, 10.446], [9.357, 0.0, 5.223], [-0.871, 10.363, 5.223]], "atoms": ["Fe* 0.00 0.00 0.00 → 0.37 1.12 -0.85", "O* 1.70 1.00 -0.65 → 2.13 0.67 -0.78", "O* -0.59 0.61 -2.27 → -0.75 0.52 -2.34", "O* -0.66 -1.26 1.38 → -0.49 -1.08 1.23", "O* -1.15 1.60 0.41 → -1.17 1.59 0.37", "O -0.09 3.20 -1.32 → -0.14 3.20 -1.30", "O -0.10 -1.89 -1.27 → -0.07 -2.10 -1.38", "Hf 0.65 2.63 0.58 → 0.63 2.72 0.78", "Hf 1.21 -0.51 -2.15 → 1.11 -0.68 -2.18", "O 1.23 1.05 1.93 → 1.34 1.11 1.98", "Hf -2.35 -0.08 1.05 → -2.24 -0.05 1.01", "Hf -1.82 2.12 -1.60 → -1.91 2.15 -1.61", "Hf 0.71 -2.61 0.54 → 0.65 -2.66 0.58", "O 2.39 -1.58 -0.50 → 2.24 -1.68 -0.38", "Hf 2.82 -0.09 0.97 → 2.91 -0.10 1.00", "O 2.20 1.06 -3.28 → 2.19 1.03 -3.31", "O 2.25 3.68 -0.42 → 2.20 3.64 -0.34", "Hf 3.32 2.11 -1.60 → 3.35 2.09 -1.61", "Hf 0.20 -0.50 3.20 → 0.23 -0.48 3.16", "O 1.79 -1.61 2.19 → 1.80 -1.60 2.20"]}, "run_times": ["r²SCAN single point, in the DFT code, 2 runs (97 atoms): 33 to 53 s each on 16 vCPUs (AMD EPYC).", "HSE06 single point, in the DFT code, 2 runs (97 atoms): 259 to 394 s each on 16 vCPUs (AMD EPYC).", "RPA+ single point on r²SCAN's orbitals, in the DFT code, 2 runs (97 atoms): 2,939 to 5,749 s each on 60 vCPUs (AMD EPYC, Intel Xeon).", "RPA+ single point on HSE06's orbitals, in the DFT code, 2 runs (97 atoms): 7,242 to 8,419 s each on 60 vCPUs (Intel Xeon).", "CCSD(T) within RPA+ single point on HSE06's orbitals, in the DFT code, 2 runs (97 atoms): 17,692 to 17,993 s each on 60 vCPUs (Intel Xeon)."]}